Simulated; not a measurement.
{"material": "amorphous SiO₂/largely crystalline HfO₂ with an oxide layer of 50% Hg and 50% La", "family": "dipole layers between amorphous silica and largely crystalline hafnia", "design": {"dopant": "La", "codopant": "Hg", "share": 50}, "added_cations_1e14_per_cm2": {"Hg": 3.63, "La": 3.63}, "method": "Learned potentials made this structure. NEP89 quenched the two films, and PET-MAD relaxed them, and then, with every mass set to 25 u, melted the middle of the stack at 5000 K, held it at 3200 K for 4.5 ps, cooled it to 1400 K in 9 ps and then to 100 K, and relaxed it. r²SCAN at 500 eV (PAW, Γ point, dipole correction) then relaxed it for up to 12 steps, towards 0.12 eV/Å. Atoms tagged 0 stayed where the potentials put them, and those tagged 2 moved as one body. The undoped stacks' and crystalline oxides' values were calculated beforehand in the DFT code, with the same PAW files. A threshold shift is the vacuum step of a blank, which is the same stack with a layer of HfO₂, less this stack's.", "check_against_measurements": "This method missed its check: for six elements, differences between mean shifts were 0.32 V off, where 0.25 was allowed and predicting no change gives 0.44. That supports a large change's direction, and not its size. The other quantities are unchecked. No measured shift was compared for Hg.", "limits": "There is no silicon channel, gate metal or fixed charge, and the layer was put at the interface by hand. The potentials have no explicit long-range electrostatics. PET-MAD's energies favour large dipoles more than r²SCAN's do, so it probably exaggerates differences between layers. The slab's free faces can set its gap. The melt's height is fixed by an assumed volume for each oxide, which the added thickness mostly repeats.", "note": "This is one small glass. Its step scatters from glass to glass by 0.6 to 1.2 V, depending on the layer, so only the mean of many is a prediction. A state's shares are as the DFT code divides it among the atoms, and another division would give other shares.", "zero_of_the_shifts": "The blank only adds HfO₂ to HfO₂, which should shift nothing, yet its vacuum step lies 0.26 ± 0.05 V from that of the stack with no layer, for an unknown cause. So the zero of these shifts is unsure by about that much, and those from the blank were mostly more negative than the measured ones.", "left_out_of_the_mean_because": "the gap was under 0.2 eV", "r2SCAN": {"vacuum_step_hafnia_less_silica_eV": -1.493, "slab_gap_eV": 0.027, "highest_filled_state_shares": {"O": 0.95, "Si": 0.04, "Hf": 0.0, "La": 0.0, "Hg": 0.01}, "lowest_empty_state_shares": {"O": 0.95, "Si": 0.0, "Hf": 0.03, "La": 0.01, "Hg": 0.01}, "threshold_shift_V": -0.329, "largest_force_left_eV_per_angstrom": 0.887, "dopants": {"Hg": {"effective_coordination_number": 1.63, "oxygen_bond_angstrom": 2.092, "share_of_its_oxygens_on_Si": 0.83, "share_of_its_oxygens_on_Hf": 0.17}, "La": {"effective_coordination_number": 4.83, "oxygen_bond_angstrom": 2.387, "share_of_its_oxygens_on_Si": 0.33, "share_of_its_oxygens_on_Hf": 0.67}}, "Si_O_Si_bridges": 42, "oxygens_on_one_Si": 13, "O_O_bonds": 0}, "structure_from_the_learned_potentials": {"cell_angstrom": [10.5, 10.5, 29.0], "elements": "O O Si O O O O O O Si Si Si Si O O Si O Si O O O Si Si O O Si O O Si O O O O Si O Si Si O O Si O O O O O O O O Si O O O Si O O O O Si Si Si Si O Si Si O O O O O Si O O Hf O O Hf O Hf Hf O O O Hf Hf O O Hf O Hf O Hf O O O Hf O Hf O O O O O Hf O O O O O O O O O O O O O O O O Hf O O Hf Hf O O O Hf O O Hf Hf O O O Hf O O Hf Hf O Hf Hf Hf O La O O Hg La O O O O La Hg Hg O Hg O O La", "tags": "110010010100100011101110111010101001111001101001011001010110000100111010212121212121211122222212111112212222111211112111111211222211222212212122111111111111111111", "positions_angstrom": [[9.803, 2.58, 12.66], [4.549, 8.49, 9.775], [0.344, 5.976, 6.061], [9.718, 9.804, 5.25], [4.665, 5.448, 13.495], [4.152, 6.838, 7.748], [7.251, 0.693, 5.134], [8.419, 4.187, 11.119], [0.529, 8.757, 7.368], [7.152, 0.066, 11.153], [0.458, 9.596, 8.74], [3.5, 6.407, 6.321], [5.669, 0.036, 16.401], [6.832, 5.11, 6.611], [0.654, 3.058, 7.792], [5.507, 4.121, 6.479], [6.978, 10.418, 9.572], [9.31, 8.4, 10.949], [7.791, 5.582, 8.974], [6.113, 8.684, 7.753], [1.975, 2.167, 10.02], [5.736, 6.395, 12.623], [7.792, 5.574, 10.592], [4.323, 5.068, 5.864], [0.216, 8.346, 11.778], [1.555, 9.187, 11.354], [6.765, 9.354, 16.446], [5.189, 3.599, 7.987], [0.629, 2.083, 9.102], [5.562, 2.706, 5.607], [4.934, 0.208, 17.963], [8.28, 10.356, 7.337], [7.686, 1.571, 11.485], [6.818, 10.139, 8.02], [4.544, 0.043, 5.217], [2.578, 1.216, 11.246], [3.184, 5.607, 14.341], [5.782, 10.104, 11.866], [9.602, 9.057, 9.492], [5.759, 1.071, 5.771], [3.595, 9.379, 7.368], [5.151, 7.804, 12.175], [3.316, 6.766, 15.409], [9.48, 6.137, 6.99], [3.063, 2.188, 12.457], [8.721, 3.647, 7.341], [3.735, 7.748, 5.359], [1.638, 9.1, 9.72], [0.486, 8.895, 5.734], [9.805, 2.301, 9.986], [8.66, 6.916, 10.979], [1.92, 6.02, 6.538], [4.563, 8.34, 8.172], [8.379, 2.776, 18.123], [1.916, 9.595, 5.289], [6.292, 5.647, 11.249], [0.292, 7.362, 5.164], [4.438, 9.146, 11.298], [2.062, 3.192, 16.132], [8.717, 0.44, 5.866], [3.476, 9.358, 5.74], [0.119, 4.393, 5.582], [10.071, 3.192, 6.576], [8.948, 2.655, 11.336], [9.642, 1.796, 5.864], [0.574, 0.648, 8.364], [2.94, 8.665, 11.972], [3.72, 0.19, 10.771], [5.015, 2.83, 18.167], [8.234, 5.179, 7.478], [8.283, 9.461, 11.639], [5.866, 0.78, 7.367], [6.669, 5.924, 22.34], [1.156, 5.765, 18.129], [4.92, 7.038, 22.049], [6.625, 6.824, 18.35], [6.668, 4.552, 23.812], [4.894, 4.278, 19.743], [1.422, 3.261, 23.44], [6.711, 5.666, 20.1], [3.171, 4.552, 23.81], [6.593, 0.416, 20.19], [8.421, 8.511, 23.436], [3.224, 1.718, 18.41], [1.423, 9.766, 21.853], [8.319, 8.122, 18.262], [8.537, 4.265, 19.667], [3.161, 3.094, 19.938], [3.169, 5.924, 22.337], [3.17, 9.802, 23.812], [10.17, 0.678, 22.336], [10.17, 4.554, 23.812], [3.17, 2.111, 23.866], [6.67, 7.361, 23.864], [1.423, 9.575, 19.704], [1.422, 4.516, 21.856], [10.153, 7.065, 18.519], [10.173, 5.674, 20.235], [9.705, 7.664, 16.29], [3.147, 4.196, 15.302], [6.838, 6.117, 16.406], [8.418, 4.516, 21.857], [8.421, 3.26, 23.439], [10.133, 8.397, 20.088], [10.17, 2.113, 23.864], [3.169, 7.36, 23.862], [4.92, 1.789, 22.049], [10.17, 7.364, 23.864], [2.084, 3.445, 17.781], [5.088, 8.07, 18.139], [6.606, 8.336, 20.106], [8.419, 9.766, 21.852], [10.366, 3.173, 19.601], [10.044, 0.427, 20.187], [8.296, 0.194, 18.299], [3.335, 0.434, 20.136], [8.42, 7.04, 22.048], [6.725, 3.171, 19.987], [4.64, 10.228, 15.216], [6.708, 1.696, 18.575], [3.197, 5.618, 20.177], [7.719, 3.754, 15.119], [8.8, 9.463, 16.518], [6.67, 0.675, 22.339], [3.095, 8.448, 19.787], [8.531, 10.12, 14.594], [10.17, 9.804, 23.805], [1.421, 8.511, 23.436], [4.92, 9.762, 21.855], [1.422, 1.792, 22.049], [8.303, 9.396, 19.87], [1.523, 4.448, 19.63], [4.921, 4.514, 21.854], [6.671, 2.111, 23.865], [6.671, 9.802, 23.811], [4.921, 8.508, 23.438], [1.104, 8.466, 18.049], [8.42, 1.792, 22.048], [3.17, 0.675, 22.34], [10.02, 1.476, 18.43], [1.42, 7.041, 22.047], [4.871, 9.389, 19.709], [10.169, 5.926, 22.34], [4.921, 3.26, 23.438], [1.958, 5.585, 13.31], [5.69, 4.126, 16.061], [1.436, 0.729, 18.456], [2.932, 1.81, 16.246], [7.493, 8.521, 13.911], [8.847, 5.654, 15.494], [7.067, 6.558, 13.575], [8.657, 5.547, 18.136], [9.988, 0.623, 16.559], [6.461, 1.478, 16.405], [9.198, 1.964, 14.731], [2.622, 5.031, 11.436], [3.939, 4.375, 9.374], [0.556, 3.272, 15.597], [3.805, 1.04, 13.955], [5.008, 5.4, 18.079], [1.316, 0.259, 11.743], [3.066, 7.078, 17.655]]}, "structure_after_r2SCAN": {"cell_angstrom": [10.5, 10.5, 29.0], "elements": "O O Si O O O O O O Si Si Si Si O O Si O Si O O O Si Si O O Si O O Si O O O O Si O Si Si O O Si O O O O O O O O Si O O O Si O O O O Si Si Si Si O Si Si O O O O O Si O O Hf O O Hf O Hf Hf O O O Hf Hf O O Hf O Hf O Hf O O O Hf O Hf O O O O O Hf O O O O O O O O O O O O O O O O Hf O O Hf Hf O O O Hf O O Hf Hf O O O Hf O O Hf Hf O Hf Hf Hf O La O O Hg La O O O O La Hg Hg O Hg O O La", "tags": "110010010100100011101110111010101001111001101001011001010110000100111010212121212121211122222212111112212222111211112111111211222211222212212122111111111111111111", "positions_angstrom": [[9.891, 2.69, 12.555], [4.487, 8.585, 9.755], [0.344, 5.976, 6.061], [9.718, 9.804, 5.25], [5.049, 5.735, 13.518], [4.152, 6.838, 7.748], [7.251, 0.693, 5.134], [8.421, 4.206, 11.057], [0.529, 8.757, 7.368], [7.167, 0.122, 11.134], [0.458, 9.596, 8.74], [3.5, 6.407, 6.321], [6.725, 0.738, 16.243], [6.832, 5.11, 6.611], [0.654, 3.058, 7.792], [5.507, 4.121, 6.479], [6.987, 10.441, 9.566], [9.336, 8.462, 10.972], [7.816, 5.637, 8.964], [6.113, 8.684, 7.753], [1.98, 2.266, 10.018], [5.976, 6.768, 12.565], [7.924, 5.651, 10.566], [4.323, 5.068, 5.864], [0.205, 8.514, 11.864], [1.543, 9.324, 11.388], [7.757, 10.0, 16.491], [5.189, 3.599, 7.987], [0.648, 2.089, 9.086], [5.562, 2.706, 5.607], [5.951, 1.013, 17.738], [8.28, 10.356, 7.337], [7.734, 1.608, 11.46], [6.818, 10.139, 8.02], [4.544, 0.043, 5.217], [2.592, 1.35, 11.251], [3.703, 6.246, 14.394], [5.745, 10.281, 11.812], [9.604, 9.103, 9.513], [5.759, 1.071, 5.771], [3.595, 9.379, 7.368], [5.15, 8.006, 12.073], [4.087, 7.57, 15.16], [9.48, 6.137, 6.99], [3.165, 2.278, 12.455], [8.721, 3.647, 7.341], [3.735, 7.748, 5.359], [1.626, 9.145, 9.763], [0.486, 8.895, 5.734], [9.796, 2.282, 9.929], [8.883, 6.915, 10.964], [1.92, 6.02, 6.538], [4.563, 8.34, 8.172], [9.529, 3.544, 17.906], [1.916, 9.595, 5.289], [6.495, 5.896, 11.286], [0.292, 7.362, 5.164], [4.416, 9.286, 11.25], [2.786, 3.835, 16.089], [8.717, 0.44, 5.866], [3.476, 9.358, 5.74], [0.119, 4.393, 5.582], [10.071, 3.192, 6.576], [8.979, 2.687, 11.265], [9.642, 1.796, 5.864], [0.574, 0.648, 8.364], [2.942, 8.831, 11.995], [3.718, 0.313, 10.734], [6.07, 3.606, 17.948], [8.234, 5.179, 7.478], [8.219, 9.449, 11.633], [5.866, 0.78, 7.367], [7.757, 6.76, 22.157], [2.178, 6.372, 17.906], [6.008, 7.874, 21.866], [7.711, 7.684, 18.177], [7.756, 5.387, 23.63], [6.006, 5.083, 19.505], [2.51, 4.097, 23.258], [7.773, 6.478, 19.902], [4.259, 5.388, 23.628], [7.665, 1.244, 19.956], [9.508, 9.347, 23.253], [4.276, 2.468, 18.186], [2.511, 10.602, 21.671], [9.469, 8.876, 18.141], [9.6, 5.016, 19.53], [4.214, 3.919, 19.664], [4.257, 6.76, 22.155], [4.258, 10.637, 23.629], [11.258, 1.514, 22.153], [11.258, 5.39, 23.63], [4.258, 2.947, 23.684], [7.758, 8.196, 23.682], [2.486, 10.305, 19.581], [2.51, 5.351, 21.674], [11.264, 7.798, 18.414], [11.278, 6.465, 20.069], [10.95, 8.321, 16.236], [3.686, 5.133, 15.625], [8.088, 7.133, 16.225], [9.506, 5.352, 21.675], [9.508, 4.096, 23.257], [11.226, 9.198, 19.937], [11.258, 2.948, 23.682], [4.257, 8.196, 23.68], [6.008, 2.625, 21.867], [11.258, 8.199, 23.681], [2.582, 3.816, 17.744], [6.074, 8.882, 17.989], [7.704, 9.157, 19.876], [9.506, 10.601, 21.669], [11.338, 3.904, 19.64], [11.171, 1.228, 19.99], [9.435, 0.988, 18.113], [4.438, 1.277, 19.952], [9.508, 7.876, 21.866], [7.805, 3.971, 19.75], [5.764, 10.934, 15.006], [7.816, 2.513, 18.31], [4.253, 6.408, 19.914], [8.823, 4.65, 15.028], [9.927, 10.071, 16.403], [7.758, 1.511, 22.157], [4.245, 9.308, 19.796], [9.31, 10.449, 14.543], [11.257, 10.64, 23.623], [2.509, 9.347, 23.254], [6.008, 10.598, 21.672], [2.51, 2.628, 21.866], [9.416, 10.232, 19.693], [2.494, 5.153, 19.505], [6.009, 5.349, 21.672], [7.759, 2.946, 23.683], [7.759, 10.638, 23.628], [6.008, 9.344, 23.256], [2.322, 9.072, 17.985], [9.508, 2.627, 21.866], [4.258, 1.511, 22.158], [11.212, 2.269, 18.234], [2.508, 7.876, 21.865], [6.01, 10.251, 19.546], [11.257, 6.762, 22.158], [6.009, 4.096, 23.255], [2.372, 6.121, 13.515], [6.792, 5.41, 15.588], [2.552, 1.311, 18.249], [3.823, 2.587, 16.062], [8.052, 8.858, 14.13], [10.387, 6.134, 15.611], [7.169, 7.063, 13.616], [9.776, 6.281, 17.997], [11.075, 1.225, 16.349], [7.643, 2.1, 16.175], [9.831, 2.542, 14.755], [2.928, 5.378, 11.575], [4.07, 4.486, 9.461], [1.28, 3.956, 15.522], [4.498, 1.424, 13.801], [6.161, 6.235, 17.835], [1.332, 0.403, 11.738], [4.118, 7.705, 17.455]]}, "run_times": ["melt and quench of 2 cells with the learned potential PET-MAD, 64 runs (162 atoms): 2,483 to 5,645 s each on 4 vCPUs (AMD EPYC, Intel Xeon).", "r²SCAN relaxation, 117 runs (162 atoms): 129 to 1,489 s each on 16 vCPUs (AMD EPYC, Intel Xeon).", "HSE06 single point, 3 runs (162 atoms): 426 to 849 s each on 16 vCPUs (AMD EPYC, Intel Xeon)."]}